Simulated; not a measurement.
{"formula": "Ni6ZnB2", "space_group": "Immm", "property": "relaxed structure and formation energy", "method": {"name": "r²SCAN", "program": "dft", "known_error": "On alloys and other crystals with few anions or none in our tests, it missed measured formation enthalpies by 0.05 eV per atom and volumes by 1.5% on average. Its competing phases and elements may have used any of our builds. Put on one zero, their energies agreed within 0.13 meV per atom in nine of ten, but about one magnetic run in fifty ended in another state."}, "notes": ["A learned potential took the relaxation's first steps, and DFT finished it. No distortion of lower symmetry was looked for, except any that an order of spins or orbitals brings, so the crystal may be unstable against one.", "The hull is built from a list of measured and predicted phases of these elements, in the same method. Most of those were relaxed by a learned potential and then loosely by DFT, which in a few left the potential's cell as it was.", "In our tests the cohesive energies of 22 transition metals missed by 0.4 eV per atom on average, and a compound carries its elements' errors in proportion.", "The states at the Fermi level are averaged over about 0.1 eV.", "A label such as Ni1 counts that element's sites, in the structure's order.", "Our list of phases has no other structure of this formula, so none was compared."], "values": {"formation_energy_eV_per_atom": -0.216, "energy_above_hull_meV_per_atom": 59, "cohesive_energy_eV_per_atom": 4.86, "band_gap_eV": 0.0, "states_at_fermi_level_per_eV_per_atom": 0.46, "unenhanced_sommerfeld_coefficient_mJ_per_K2_per_mol_of_atoms": 1.09, "density_g_per_cm3": 8.5, "volume_Å3_per_atom": 9.53, "magnetic_order": "none", "dimensions_of_bonding": 3, "is_polar": false, "nearest_neighbours_Å": {"B–B": 1.81, "Ni–B": 1.99, "Ni–Zn": 2.33}, "neighbours": {"Ni1": "2 B at 2.03 and 2.23 Å, 2 Zn at 2.33 and 2.44 Å and 8 Ni at 2.41 to 2.66 Å", "Ni2": "3 B (1 at 1.99 and 2 at 2.13 Å), 1 Zn at 2.41 Å and 10 Ni at 2.41 to 2.75 Å", "Ni3": "3 B (2 at 2.10 and 1 at 2.24 Å), 2 Zn at 2.36 and 2.53 Å and 10 Ni at 2.46 to 2.75 Å", "Zn1": "8 Ni (4 at 2.33 and 4 at 2.36 Å) and 2 B at 2.42 Å", "Zn2": "12 Ni (4 at 2.41, 4 at 2.44 and 4 at 2.53 Å) [icosahedron]", "B1": "8 Ni (2 at 2.03, 4 at 2.13 and 2 at 2.24 Å), 1 B at 2.07 Å and 1 Zn at 2.42 Å", "B2": "1 B at 1.81 Å and 8 Ni (2 at 1.99, 4 at 2.10 and 2 at 2.23 Å)"}, "shortest_distances_of_other_pairs_Å": {"Zn–Zn": 3.74}, "lowest_mixture_of_other_formulas": [{"formula": "Ni20Zn3B6", "space_group": "Fm-3m", "share_of_atoms": 0.744, "formation_energy_eV_per_atom": -0.271, "structure_is_from": "the Materials Project"}, {"formula": "Ni2B", "space_group": "I4/mcm", "share_of_atoms": 0.154, "formation_energy_eV_per_atom": -0.288, "structure_is_from": "the Materials Project"}, {"formula": "Ni3Zn2B", "space_group": "C2/m", "share_of_atoms": 0.103, "formation_energy_eV_per_atom": -0.283, "structure_is_from": "OQMD"}], "energy_above_that_mixture_meV_per_atom": 59}, "structure": {"cell": {"a": 6.635, "b": 6.911, "c": 7.483}, "sites": [["Ni", "8l", 0, 0.2141, 0.241], ["Ni", "8m", 0.3034, 0, 0.3224], ["Ni", "8n", 0.2942, 0.1914, 0], ["Zn", "2a", 0, 0, 0], ["Zn", "2c", 0.5, 0.5, 0], ["B", "4g", 0, 0.3501, 0], ["B", "4j", 0.5, 0, 0.1207]], "relaxed_in": "r²SCAN", "before_relaxation": {"source": "a calculated one from the Alexandria database", "space_group": "Immm", "cell": {"a": 6.714, "b": 7.013, "c": 7.545}, "sites": [["Ni", "8l", 0, 0.2154, 0.2403], ["Ni", "8m", 0.3033, 0, 0.3216], ["Ni", "8n", 0.2941, 0.1912, 0], ["Zn", "2a", 0, 0, 0], ["Zn", "2c", 0.5, 0.5, 0], ["B", "4g", 0, 0.3522, 0], ["B", "4j", 0.5, 0, 0.1197]]}}, "notes_on_the_results": {"notes": ["The formation energy is relative to ferromagnetic fcc Ni, hcp Zn and α-rhombohedral B.", "No lower state came from starting with parallel spins."]}, "run_times": {"relaxation_and_ground_state": ["The learned potential PET-OMat, first guess at the structure, which DFT may not use (18 atoms): 8 s on 4 vCPUs (AMD EPYC).", "r²SCAN single point, 2 runs (18 atoms): 22 s (192 k-points, light settings) and 29 s (4×4×4 k-mesh, spin-polarised) on 4 vCPUs (Intel Xeon).", "r²SCAN single point, 3 runs (18 atoms): from 11 s (192 k-points, spin-polarised, light settings) to 15 s (8×8×8 k-mesh) on 16 vCPUs (Intel Xeon), summing to 39 s.", "r²SCAN relaxation (18 atoms, 6×6×6 k-mesh, 6 steps): 19 s on 16 vCPUs (Intel Xeon).", "r²SCAN single point with band energies (18 atoms, 256 k-points, bands at 244 k-points): 31 s on 16 vCPUs (Intel Xeon).", "Together these used 28 vCPU-minutes."]}}